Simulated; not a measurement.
{"formula": "ZnInF3", "space_group": "Cmcm", "property": "one free layer's structure and bands, and the energy to peel it off the crystal", "method": {"name": "r²SCAN+rVV10, with HSE06 for the gap that is marked so", "program": "dft", "known_error": "In our tests its exfoliation energies lay within the wide scatter of measurements for three crystals and 35% under the one measurement for a fourth, the gaps of 11 monolayers were on average a fifth narrower than tunnelling spectra give on a substrate (which itself narrows them), and the ionisation energies of three dichalcogenides were within 0.15 eV of the usual values on a substrate, so that with the narrow gaps their affinities came out 0.4 to 0.6 eV too large, while wide-gap BN's ionisation energy was 1.5 eV too small. Those tests were all without HSE06."}, "notes": ["X lies along the layer's a, and Y along its b.", "The layer's values leave out spin–orbit coupling.", "The layer was relaxed with about 14 Å of vacuum between its images, keeping its symmetry, and wasn't tested for distortions or unstable vibrations. Its cell is converged to about 0.3% by its stress, with any steps made between relaxations in fixed cells.", "The space group and the ground state are the bulk crystal's, as are the sizes of the errors in the later notes, though their warnings about the method hold for the layer too."], "caution": "Some of these results are doubtful; see the notes after them.", "values": {"exfoliation_energy_meV_per_Å2": 26.1, "exfoliation_energy_meV_per_atom": 63, "exfoliation_energy_without_relaxing_the_layer_meV_per_Å2": 35.0, "exfoliation_energy_from_a_better_stacking_meV_per_Å2": 31.7, "layer_band_gap_eV": 0.54, "layer_gap_is_direct": null, "layer_least_direct_gap_eV": 0.55, "layer_least_direct_gap_at": "X", "layer_band_gap_hse06_eV": 0.77, "layer_ionisation_energy_eV": 4.57, "layer_electron_affinity_eV": 4.03, "layer_magnetic_order": "none", "layer_thickness_between_outermost_nuclei_Å": 5.02, "layer_strain_when_freed_percent": {"least": -0.8, "greatest": 1.3}, "layer_spacing_in_the_crystal_Å": 6.02, "shortest_contact_between_layers_Å": 3.17}, "structure": {"free_layer": {"layer_group_in_its_standard_setting": "pmma", "cell": {"a": 3.072, "b": 7.868, "gamma": 90.0}, "columns": ["element", "x", "y", "height_Å"], "atoms": [["Zn", 0.0, 0.0, 0.0], ["Zn", 0.0, 0.5, 0.0], ["In", 0.5, 0.25, -2.512], ["In", 0.5, 0.75, 2.512], ["F", 0.5, 0.5121, -1.322], ["F", 0.5, 0.9879, -1.322], ["F", 0.0, 0.25, -0.528], ["F", 0.0, 0.75, 0.528], ["F", 0.5, 0.0121, 1.322], ["F", 0.5, 0.4879, 1.322]], "relaxed_in": "r²SCAN+rVV10"}, "bulk_crystal": {"cell": {"a": 3.033, "b": 12.036, "c": 7.933}, "sites": [["Zn", "4a", 0, 0, 0], ["In", "4c", 0, 0.2834, 0.25], ["F", "4c", 0, 0.9673, 0.25], ["F", "8f", 0, 0.3876, 0.514]], "relaxed_in": "r²SCAN+rVV10", "starting_structure": "a calculated one from the Alexandria database"}}, "ground_state": {"method": "r²SCAN+rVV10", "program": "dft", "energy_above_hull_meV_per_atom": 62, "magnetic_order": "none"}, "notes_on_the_results": {"notes": ["By an estimate from runs of rigid layers, the crystal would gain 5.6 meV/Å² by sliding its layers to another stacking.", "The layer's gap comes out indirect, with its valence top at S and its conduction bottom at X, but by under 0.1 eV, too little for the method to settle.", "In HSE06, by the DFT code, at the same positions and without spin–orbit coupling, the layer's gap is 0.77 eV, direct or nearly so. The crystal's gap in HSE06 is 0.61 eV.", "The shortest contact between the crystal's layers is In–F, which may be partly a chemical bond, unlike those in the van der Waals crystals of our tests.", "The remaining notes are on the crystal's structure and ground state.", "In r²SCAN+rVV10, a gap as narrow as this crystal's is often half the real one, or less."]}, "run_times": {"this_property": ["r²SCAN+rVV10 single point, 15 runs (10 atoms): from 14 s (40 k-points, cell with vacuum) to 37 s (40 k-points, spin-polarised, cell with vacuum) on 4 vCPUs (AMD EPYC), summing to 6.1 min.", "r²SCAN+rVV10 single point, 17 runs (10 atoms, 240 k-points): 11 to 16 s each on 16 vCPUs (AMD EPYC), summing to 3.6 min.", "r²SCAN+rVV10 relaxation in a fixed cell, 4 runs (10 atoms, 40 k-points, cell with vacuum): from 9 s (4 steps) to 15 s (7 steps) on 16 vCPUs (AMD EPYC), summing to 49 s.", "r²SCAN+rVV10 single point with band energies, 2 runs (10 atoms, 40 k-points, cell with vacuum): 10 s (bands at 27 k-points) and 19 s (bands at 74 k-points) on 16 vCPUs (AMD EPYC).", "r²SCAN+rVV10 single point with band energies (10 atoms, 40 k-points, bands at 20 k-points, cell with vacuum): 18 s on 4 vCPUs (AMD EPYC).", "HSE06 single point with band energies (10 atoms, 42 k-points, bands at 2 k-points): 26 s on 32 vCPUs (AMD EPYC).", "HSE06 single point with band energies (10 atoms, 108 k-points, bands at 4 k-points): 25 s on 16 vCPUs (AMD EPYC).", "Together these used 2.1 vCPU-hours."]}}